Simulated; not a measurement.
{"material": "Sc on AlAs(110)", "family": "semiconductors under one contact", "design": {"semiconductor": "AlAs", "face": "(110)", "contact": "Sc"}, "name": "Sc on AlAs(110)", "semiconductor": "AlAs", "semiconductor_face": "(110)", "contact": "Sc", "contact_structure": "hcp", "contact_space_group": "P6_3/mmc", "spin": "none, so any magnetic order is left out", "terminating_element": null, "segregated_element": null, "method": "Periodic cells of alternating semiconductor and contact, each with two interfaces and its own orientation of the contact, which takes the strain. The learned potential PET-MAD chose each cell's endings and arrangement. Our DFT code then relaxed all but the semiconductor's middle in r²SCAN (PAW, 480 eV). A barrier joins r²SCAN's Fermi level to the bulk's HSE06 band edges through the electrostatic potential in that middle, with spin–orbit coupling in the valence edge. It and the interface energy are means of the cell's two interfaces. The interface energy is against the bulk semiconductor and the strained contact, whose strain energy is the learned potential's, at the chemical potentials given, which are in the middle of any range that is left free, and against the pure element for any added atoms. That with no reservoir has each cell at the potentials that favour it least, of those that the two crystals allow. A relaxation has settled once its forces are under 0.12 eV/Å and the next step promises under 0.03 eV, or once they are under 0.35 eV/Å and two steps have gained under 0.03 eV.", "check_against_measurements": {"summary": "The calculated electron barriers were compared with 84 published values, for cleanly laid metals and a few silicides on 16 semiconductors, and their difference between two semiconductors under one contact was 0.42 eV off (root mean square), or 0.38 eV without two partly finished cases. Diamond, SiC, GaN and ZnO were then set aside, as their barriers had been 0.6 to 1.2 eV off in separate checks of changing the contact, and on the other eleven it was 0.30 eV off, against 0.58 eV for predicting none, with barriers that were 0.16 eV too low on average, and nearly 0.4 eV on ZnS, ZnTe and CdTe. The difference between two contacts on one III–V crystal was worse than predicting none, and so was that between two nitrides or other such compounds on Si or Ge. On Ge, counting a later comparison, six of the seven contacts that were calculated under 0.35 eV measure 0.49 to 0.60. The ordered alloys, InAs, GaSb, AlSb, AlP, BP, BAs, BeTe, CdSe, the polar faces of CdS, compound contacts on any of these but Si and Ge, hole barriers, interface energies and the effect of changing the face are unchecked.", "properties": {"electron barrier": {"bar": "missed, with an error in a change of 0.42 eV, against a bar of 0.40 and 1.50 for predicting no change, once two partly finished cases are counted", "least_change_taken_as_resolved": "0.45 eV"}}, "failed": {"a barrier's change between two contacts on one III–V crystal": "an error in a change of 0.22 eV, against a bar of 0.40 and 0.17 for predicting no change", "a barrier's change between two nitrides or other such compounds on Si or Ge": "an error in a change of 0.36 eV, against a bar of 0.40 and 0.26 for predicting no change"}}, "notes": ["arsenic's chemical potential is against its layers as r²SCAN relaxed them, which lie much further apart than in grey arsenic", "every interface is clean and at 0 K; the search lets the outer 3 to 4 Å of each crystal mix, which for a reactive metal can take up most or all of the contact, as that may be only 11 Å thick", "the search is short and can miss the lowest arrangement, and the barriers have no image lowering or band bending", "the k-mesh is shifted to leave out the zone's centre, so states at a band's very edge aren't sampled; a negative barrier means that the Fermi level lies in the band, and its size is rough", "VASP supplied the band edges' small steps from the k-mesh to the true extrema, and the spin–orbit shift"], "caution": "Some of these results are doubtful; see the notes after them.", "electron_barrier_eV": 0.55, "hole_barrier_eV": 1.44, "hse06_band_gap_eV": 1.99, "interface_energy_J_per_m2": -1.77, "interface_energy_with_no_reservoir_J_per_m2": -1.45, "values_are": "means over the cells", "cells_without_a_result": 0, "barrier_standard_error_eV": 0.07, "barrier_standard_error_is": "from the 0.14 eV by which such a contact's cells usually scatter", "chemical_potentials_against_the_elements_eV": {"Al": -0.63, "As": -0.63, "Sc": 0.0}, "cells": [{"contact_face": "(10-10)", "contact_strains_percent": [4.4, -5.2], "area_angstrom2": 68.4, "formula": "Al41As48Sc40", "electron_barrier_eV": 0.62, "hole_barrier_eV": 1.37, "interface_energy_J_per_m2": -2.19, "k_mesh": [4, 4, 1], "largest_force_eV_per_angstrom": 0.114, "relaxation_settled": true, "thickest_mixed_layer_angstrom": 5.4, "contact_atoms": 40, "contact_atoms_over_3.6_angstrom_from_the_semiconductors": 5, "structure_from_the_learned_potential": {"lattice_angstrom": [[4.014, 5.676, 0.0], [-8.028, 5.676, 0.0], [0.477, -1.478, 42.742]], "species": ["Sc", "Sc", "Sc", "Sc", "As", "As", "Sc", "Sc", "Sc", "Sc", "As", "Sc", "Sc", "As", "Al", "As", "Al", "Sc", "Sc", "Al", "As", "As", "Al", "As", "As", "As", "As", "Al", "Al", "Al", "Al", "Al", "Al", "As", "As", "As", "Al", "As", "Al", "As", "Al", "As", "Al", "As", "Al", "As", "Al", "As", "Al", "As", "Al", "As", "Al", "As", "Al", "As", "Al", "As", "Al", "As", "Al", "As", "Al", "As", "Al", "As", "Al", "As", "Al", "As", "Al", "As", "Al", "As", "Al", "As", "Al", "As", "As", "As", "As", "Al", "Al", "Al", "Al", "Al", "As", "Al", "As", "As", "As", "Al", "Sc", "Al", "Al", "Sc", "Sc", "Al", "As", "As", "Sc", "Sc", "Sc", "Sc", "As", "Sc", "As", "As", "As", "Sc", "Sc", "Sc", "Sc", "Sc", "Sc", "Sc", "Sc", "Sc", "Sc", "Sc", "Sc", "Sc", "Sc", "Sc", "Sc", "Sc", "Sc", "Sc", "Sc"], "cartesian_positions_angstrom": [[-2.961, 7.948, -18.794], [-0.819, 2.051, -18.352], [1.057, 4.644, -18.352], [-5.03, 4.445, -17.885], [-2.636, 3.372, -16.891], [-4.371, 6.782, -16.998], [-6.972, 6.305, -16.252], [1.553, 6.494, -16.06], [-1.73, 6.945, -16.088], [-4.824, 9.252, -16.092], [-2.23, 9.568, -15.197], [-0.46, 3.672, -15.045], [-3.74, 3.536, -14.439], [-6.39, 7.812, -14.158], [3.268, 6.334, -13.841], [-2.714, 5.879, -13.885], [-0.102, 6.298, -13.731], [-5.503, 5.69, -12.856], [-2.311, 8.166, -12.639], [-1.869, 2.739, -12.171], [-3.987, 10.299, -12.098], [-0.016, 4.447, -12.007], [2.042, 3.174, -11.977], [-4.13, 3.732, -11.729], [-5.932, 7.105, -10.155], [-2.104, 7.122, -10.129], [2.02, 7.147, -10.023], [-0.06, 5.805, -9.968], [-3.932, 5.541, -9.98], [-4.018, 11.444, -9.95], [-2.038, 8.447, -8.063], [-5.989, 8.525, -8.037], [-2.0, 2.868, -8.006], [0.02, 4.267, -8.05], [-3.986, 9.939, -8.028], [-4.056, 4.2, -7.97], [-4.014, 5.676, -6.021], [-2.007, 7.095, -6.021], [-8.028, 5.676, -6.021], [-6.021, 7.095, -6.021], [0.0, 5.676, -6.021], [-2.007, 1.419, -6.021], [-2.007, 8.514, -4.014], [-4.014, 4.257, -4.014], [-6.021, 8.514, -4.014], [-4.014, 9.934, -4.014], [-2.007, 2.838, -4.014], [0.0, 4.257, -4.014], [-4.014, 5.676, -2.007], [-2.007, 7.095, -2.007], [0.0, 0.0, -2.007], [-6.021, 7.095, -2.007], [0.0, 5.676, -2.007], [-2.007, 1.419, -2.007], [-2.007, 8.514, 0.0], [-4.014, 4.257, 0.0], [-6.021, 8.514, 0.0], [-4.014, 9.934, 0.0], [-2.007, 2.838, 0.0], [0.0, 4.257, 0.0], [-4.014, 5.676, 2.007], [-2.007, 7.095, 2.007], [-8.028, 5.676, 2.007], [-6.021, 7.095, 2.007], [0.0, 5.676, 2.007], [-2.007, 1.419, 2.007], [-2.007, 8.514, 4.014], [-4.014, 4.257, 4.014], [2.007, 2.838, 4.014], [-4.014, 9.934, 4.014], [-2.007, 2.838, 4.014], [0.0, 4.257, 4.014], [-4.014, 5.676, 6.021], [-2.007, 7.095, 6.021], [-8.028, 5.676, 6.021], [-6.021, 7.095, 6.021], [0.0, 5.676, 6.021], [-2.007, 1.419, 6.021], [0.034, 4.186, 7.974], [-4.056, 9.904, 7.992], [-3.999, 4.31, 8.087], [-1.998, 8.585, 7.974], [-2.032, 2.864, 8.013], [-5.995, 8.412, 8.103], [-0.091, 5.793, 9.774], [-4.093, 11.312, 9.962], [-2.054, 7.21, 9.963], [-3.934, 5.548, 10.25], [1.951, 7.224, 10.126], [-6.013, 7.008, 10.198], [-0.484, 4.44, 11.762], [-1.538, 8.445, 12.075], [0.483, 2.038, 12.253], [-3.623, 10.281, 12.292], [-2.965, 3.671, 12.373], [1.686, 5.854, 12.394], [-4.996, 5.475, 13.094], [-1.763, 5.98, 13.259], [-5.446, 9.112, 13.553], [-1.611, 2.31, 14.24], [-3.235, 8.092, 14.505], [-0.224, 7.628, 14.979], [-4.035, 11.445, 15.005], [0.421, 4.081, 15.067], [-5.668, 4.35, 15.598], [-2.892, 4.788, 15.548], [-2.502, 7.001, 16.954], [2.182, 5.228, 16.846], [0.901, 1.946, 16.697], [-5.239, 6.145, 17.629], [-0.005, 6.044, 17.928], [-1.728, 2.507, 17.146], [-3.739, 9.238, 17.662], [1.349, 3.396, 18.831], [-2.632, 5.154, 18.924], [3.629, 6.217, 18.836], [-0.757, 8.822, 18.268], [-4.417, 7.577, 20.64], [-0.468, 4.771, 20.953], [-2.372, 10.468, 20.506], [1.522, 7.706, 20.543], [0.545, 1.932, 21.684], [-3.565, 4.649, 21.719], [2.557, 4.797, 21.567], [-1.38, 7.623, 21.451], [-5.444, 6.07, 23.567], [-1.518, 3.468, 23.699], [-3.49, 9.177, 23.435], [0.626, 6.11, 23.637]]}, "structure_relaxed_in_r2scan": {"lattice_angstrom": [[4.014, 5.676, 0.0], [-8.028, 5.676, 0.0], [0.233, -0.655, 42.613]], "species": ["Sc", "Sc", "Sc", "Sc", "As", "As", "Sc", "Sc", "Sc", "Sc", "As", "Sc", "Sc", "As", "Al", "As", "Al", "Sc", "Sc", "Al", "As", "As", "Al", "As", "As", "As", "As", "Al", "Al", "Al", "Al", "Al", "Al", "As", "As", "As", "Al", "As", "Al", "As", "Al", "As", "Al", "As", "Al", "As", "Al", "As", "Al", "As", "Al", "As", "Al", "As", "Al", "As", "Al", "As", "Al", "As", "Al", "As", "Al", "As", "Al", "As", "Al", "As", "Al", "As", "Al", "As", "Al", "As", "Al", "As", "Al", "As", "As", "As", "As", "Al", "Al", "Al", "Al", "Al", "As", "Al", "As", "As", "As", "Al", "Sc", "Al", "Al", "Sc", "Sc", "Al", "As", "As", "Sc", "Sc", "Sc", "Sc", "As", "Sc", "As", "As", "As", "Sc", "Sc", "Sc", "Sc", "Sc", "Sc", "Sc", "Sc", "Sc", "Sc", "Sc", "Sc", "Sc", "Sc", "Sc", "Sc", "Sc", "Sc", "Sc", "Sc"], "cartesian_positions_angstrom": [[-2.758, 7.008, -19.734], [-0.757, 1.377, -18.46], [1.651, 3.794, -18.267], [-4.091, 5.164, -16.983], [-2.86, 2.807, -17.05], [-4.325, 7.81, -17.319], [-6.836, 6.566, -16.31], [1.534, 6.0, -16.253], [-1.571, 7.388, -16.5], [-4.728, 9.364, -15.056], [-1.968, 9.782, -15.259], [-0.462, 3.634, -15.588], [-3.431, 3.228, -14.357], [-6.716, 7.786, -14.022], [2.932, 6.625, -13.913], [-2.806, 5.979, -14.475], [-0.219, 6.103, -13.928], [-5.256, 5.717, -13.236], [-2.178, 8.123, -12.694], [-1.817, 2.778, -11.928], [-4.069, 10.22, -12.305], [-0.091, 4.538, -11.921], [1.924, 3.185, -11.922], [-4.066, 3.835, -11.782], [-6.002, 7.096, -10.144], [-2.135, 7.157, -10.117], [2.028, 7.096, -9.915], [-0.096, 5.841, -9.915], [-3.987, 5.592, -10.018], [-4.028, 11.354, -10.081], [-2.057, 8.479, -8.061], [-6.012, 8.509, -8.053], [-2.002, 2.882, -7.979], [0.01, 4.275, -8.018], [-4.014, 9.944, -8.055], [-4.061, 4.227, -7.995], [-4.014, 5.676, -6.021], [-2.007, 7.095, -6.021], [-8.028, 5.676, -6.021], [-6.021, 7.095, -6.021], [0.0, 5.676, -6.021], [-2.007, 1.419, -6.021], [-2.007, 8.514, -4.014], [-4.014, 4.257, -4.014], [-6.021, 8.514, -4.014], [-4.014, 9.934, -4.014], [-2.007, 2.838, -4.014], [0.0, 4.257, -4.014], [-4.014, 5.676, -2.007], [-2.007, 7.095, -2.007], [0.0, 0.0, -2.007], [-6.021, 7.095, -2.007], [0.0, 5.676, -2.007], [-2.007, 1.419, -2.007], [-2.007, 8.514, 0.0], [-4.014, 4.257, 0.0], [-6.021, 8.514, 0.0], [-4.014, 9.934, 0.0], [-2.007, 2.838, 0.0], [0.0, 4.257, 0.0], [-4.014, 5.676, 2.007], [-2.007, 7.095, 2.007], [-8.028, 5.676, 2.007], [-6.021, 7.095, 2.007], [0.0, 5.676, 2.007], [-2.007, 1.419, 2.007], [-2.007, 8.514, 4.014], [-4.014, 4.257, 4.014], [2.007, 2.838, 4.014], [-4.014, 9.934, 4.014], [-2.007, 2.838, 4.014], [0.0, 4.257, 4.014], [-4.014, 5.676, 6.021], [-2.007, 7.095, 6.021], [-8.028, 5.676, 6.021], [-6.021, 7.095, 6.021], [0.0, 5.676, 6.021], [-2.007, 1.419, 6.021], [0.077, 4.254, 8.056], [-4.035, 9.898, 7.971], [-3.974, 4.32, 8.066], [-1.966, 8.592, 7.958], [-1.983, 2.904, 7.992], [-5.984, 8.416, 8.114], [0.008, 5.854, 9.933], [-4.03, 11.289, 9.961], [-1.994, 7.213, 9.929], [-3.872, 5.585, 10.228], [2.085, 7.329, 10.129], [-5.972, 6.998, 10.186], [-0.428, 4.835, 12.198], [-1.626, 8.507, 12.016], [0.422, 2.274, 12.107], [-3.597, 10.231, 12.277], [-3.062, 3.656, 12.311], [1.969, 5.854, 12.333], [-5.069, 5.606, 13.0], [-2.34, 6.138, 13.08], [-5.398, 9.021, 13.514], [-1.556, 2.257, 14.097], [-3.294, 7.983, 14.783], [-0.197, 7.595, 14.504], [-4.154, 11.372, 14.976], [0.53, 3.967, 15.047], [-5.698, 4.367, 15.382], [-2.898, 4.798, 15.504], [-2.809, 6.836, 17.458], [2.144, 5.134, 16.922], [0.699, 1.874, 16.692], [-5.425, 6.102, 17.625], [-0.388, 5.67, 17.673], [-1.933, 2.308, 16.927], [-3.774, 9.244, 17.859], [1.24, 3.336, 18.812], [-3.076, 4.688, 19.463], [3.619, 6.147, 18.863], [-0.763, 8.75, 17.483], [-4.598, 7.451, 20.408], [-0.486, 4.722, 21.038], [-2.217, 10.351, 20.455], [1.428, 7.351, 20.425], [0.428, 1.879, 21.581], [-3.999, 3.4, 22.528], [2.734, 4.557, 21.608], [-1.538, 7.486, 20.013], [-5.51, 6.051, 23.23], [-1.13, 3.775, 23.961], [-2.985, 9.306, 24.024], [0.562, 6.184, 23.485]]}}, {"contact_face": "(0001)", "contact_strains_percent": [-1.6, -3.5], "area_angstrom2": 91.1, "formula": "Al45As52Sc59", "electron_barrier_eV": 0.58, "hole_barrier_eV": 1.41, "interface_energy_J_per_m2": -1.69, "rough_electron_barriers_at_the_semiconductors_upper_and_lower_faces_from_the_field_in_its_middle_eV": [0.36, 0.8], "depth_of_the_deepest_atom_whose_bonding_differs_from_the_bulks_angstrom": 4.2, "k_mesh": [6, 2, 1], "largest_force_eV_per_angstrom": 0.076, "relaxation_settled": true, "thickest_mixed_layer_angstrom": 3.2, "contact_atoms": 59, "contact_atoms_over_3.6_angstrom_from_the_semiconductors": 21, "structure_from_the_learned_potential": {"lattice_angstrom": [[0.0, 5.676, 0.0], [-16.055, 0.0, 0.0], [7.551, 1.01, 38.668]], "species": ["Sc", "Sc", "Sc", "Sc", "Sc", "Sc", "Sc", "Sc", "Sc", "Sc", "As", "As", "As", "As", "As", "Sc", "Sc", "As", "Sc", "Sc", "Sc", "Sc", "Al", "Sc", "As", "Sc", "Sc", "As", "Al", "As", "Al", "Al", "Al", "As", "Al", "Al", "Al", "As", "As", "As", "Al", "As", "Al", "As", "Al", "As", "Al", "As", "Al", "As", "Al", "As", "Al", "As", "Al", "As", "Al", "As", "Al", "As", "Al", "As", "Al", "As", "Al", "As", "Al", "As", "Al", "As", "Al", "As", "Al", "As", "Al", "As", "Al", "As", "Al", "As", "Al", "As", "Al", "As", "Al", "As", "Al", "As", "Al", "As", "Al", "As", "Al", "As", "Al", "As", "As", "As", "As", "Al", "As", "Al", "Al", "Al", "Al", "As", "Al", "Al", "As", "Al", "Sc", "Sc", "As", "As", "Sc", "Sc", "Sc", "Sc", "Sc", "Sc", "Sc", "Sc", "Al", "As", "As", "As", "Sc", "Sc", "Sc", "Sc", "Sc", "Sc", "Sc", "Sc", "Sc", "Sc", "Sc", "Sc", "Sc", "Sc", "Sc", "Sc", "Sc", "Sc", "Sc", "Sc", "Sc", "Sc", "Sc", "Sc", "Sc", "Sc", "Sc", "Sc", "Sc", "Sc"], "cartesian_positions_angstrom": [[-3.267, 5.653, -15.616], [-8.163, 2.433, -15.613], [-14.772, 2.663, -15.536], [-12.795, 5.213, -15.507], [-15.97, 5.538, -15.419], [-11.57, 2.357, -15.407], [-1.79, 2.777, -15.356], [-9.71, 5.223, -15.368], [-4.961, 2.679, -15.027], [-6.51, 5.277, -14.992], [-13.772, 1.098, -13.605], [-8.33, 0.852, -13.43], [-3.18, 1.569, -13.29], [-11.216, 3.867, -13.257], [-0.574, 4.159, -13.211], [-3.285, 4.549, -12.845], [-13.946, 3.946, -12.776], [-5.905, 3.878, -12.484], [-8.551, 3.658, -12.593], [-0.405, 1.421, -12.411], [-10.916, 0.75, -12.417], [-6.69, 0.735, -11.229], [-13.619, 0.584, -11.091], [-4.077, 2.698, -10.64], [-14.522, 2.722, -10.439], [-11.716, 3.435, -10.513], [-0.814, 4.321, -10.482], [-9.216, 2.074, -10.386], [-3.779, 5.583, -10.136], [-1.727, 1.417, -9.999], [-9.066, 5.076, -10.136], [-11.403, 0.65, -9.517], [-6.079, 2.547, -8.332], [-4.021, 4.131, -8.095], [-9.928, 2.847, -8.008], [-14.128, 2.934, -7.992], [-1.906, 2.814, -7.946], [-7.92, 4.315, -8.045], [-12.026, 4.294, -8.001], [-0.008, 4.388, -7.988], [-12.041, 0.0, -6.021], [-14.048, 1.419, -6.021], [-8.028, 0.0, -6.021], [-10.034, 1.419, -6.021], [-4.014, 0.0, -6.021], [-6.021, 1.419, -6.021], [0.0, 0.0, -6.021], [-2.007, 1.419, -6.021], [-10.034, 2.838, -4.014], [-12.041, 4.257, -4.014], [-6.021, 2.838, -4.014], [-8.028, 4.257, -4.014], [-2.007, 2.838, -4.014], [-4.014, 4.257, -4.014], [-14.048, 2.838, -4.014], [0.0, 4.257, -4.014], [-8.028, 0.0, -2.007], [-10.034, 1.419, -2.007], [-4.014, 0.0, -2.007], [-6.021, 1.419, -2.007], [0.0, 0.0, -2.007], [-2.007, 1.419, -2.007], [-12.041, 0.0, -2.007], [-14.048, 1.419, -2.007], [-6.021, 2.838, 0.0], [-8.028, 4.257, 0.0], [-2.007, 2.838, 0.0], [-4.014, 4.257, 0.0], [-14.048, 2.838, 0.0], [0.0, 4.257, 0.0], [-10.034, 2.838, 0.0], [-12.041, 4.257, 0.0], [-4.014, 0.0, 2.007], [-6.021, 1.419, 2.007], [0.0, 0.0, 2.007], [-2.007, 1.419, 2.007], [-12.041, 0.0, 2.007], [-14.048, 1.419, 2.007], [-8.028, 0.0, 2.007], [-10.034, 1.419, 2.007], [-2.007, 2.838, 4.014], [-4.014, 4.257, 4.014], [-14.048, 2.838, 4.014], [0.0, 4.257, 4.014], [-10.034, 2.838, 4.014], [-12.041, 4.257, 4.014], [-6.021, 2.838, 4.014], [-8.028, 4.257, 4.014], [0.0, 0.0, 6.021], [-2.007, 1.419, 6.021], [-12.041, 0.0, 6.021], [-14.048, 1.419, 6.021], [-8.028, 0.0, 6.021], [-10.034, 1.419, 6.021], [-4.014, 0.0, 6.021], [-6.021, 1.419, 6.021], [-12.047, 4.298, 8.009], [-3.92, 4.272, 8.062], [-8.031, 4.21, 8.196], [-6.032, 2.766, 7.917], [-15.982, 4.574, 8.168], [-14.103, 2.939, 8.021], [-10.099, 2.711, 8.087], [-1.852, 2.707, 8.14], [-0.696, 0.89, 9.971], [-6.464, 1.325, 9.908], [-10.827, 4.52, 10.199], [-8.238, 5.444, 10.594], [-10.997, 1.479, 10.155], [-3.262, 5.474, 10.278], [-13.41, 5.586, 10.284], [-5.723, 4.004, 10.309], [-14.284, 2.673, 10.468], [-3.358, 2.329, 10.695], [-0.826, 3.723, 10.681], [-8.704, 2.682, 11.001], [-12.225, 2.955, 12.234], [-5.312, 1.029, 12.309], [-10.153, 5.824, 12.634], [-2.021, 0.769, 12.649], [-15.183, 1.52, 12.648], [-3.756, 3.836, 12.782], [-6.933, 4.228, 12.877], [-12.952, 5.675, 13.068], [-1.007, 3.475, 13.325], [-9.817, 3.056, 13.485], [-14.954, 4.499, 14.822], [-7.238, 1.804, 14.881], [-11.727, 4.446, 15.241], [-3.835, 1.734, 15.27], [-13.397, 1.601, 15.318], [-5.454, 4.63, 15.26], [-2.177, 4.677, 15.439], [-8.616, 4.583, 15.396], [-0.574, 1.826, 15.478], [-10.296, 1.621, 15.659], [-8.588, 0.782, 17.976], [-7.04, 3.562, 17.887], [-11.897, 0.734, 18.104], [-10.272, 3.643, 18.041], [-15.04, 0.705, 17.958], [-13.475, 3.568, 17.885], [-2.24, 0.8, 17.987], [-0.578, 3.625, 18.024], [-5.453, 0.762, 17.852], [-3.822, 3.609, 17.91], [-8.666, 4.621, 20.584], [-6.965, 1.718, 20.554], [-11.903, 4.562, 20.701], [-10.193, 1.785, 20.613], [-15.039, 4.601, 20.708], [-13.537, 1.8, 20.75], [-2.268, 4.487, 20.608], [-0.606, 1.634, 20.584], [-5.444, 4.514, 20.542], [-3.787, 1.664, 20.582]]}, "structure_relaxed_in_r2scan": {"lattice_angstrom": [[0.0, 5.676, 0.0], [-16.055, 0.0, 0.0], [7.621, 0.924, 38.606]], "species": ["Sc", "Sc", "Sc", "Sc", "Sc", "Sc", "Sc", "Sc", "Sc", "Sc", "As", "As", "As", "As", "As", "Sc", "Sc", "As", "Sc", "Sc", "Sc", "Sc", "Al", "Sc", "As", "Sc", "Sc", "As", "Al", "As", "Al", "Al", "Al", "As", "Al", "Al", "Al", "As", "As", "As", "Al", "As", "Al", "As", "Al", "As", "Al", "As", "Al", "As", "Al", "As", "Al", "As", "Al", "As", "Al", "As", "Al", "As", "Al", "As", "Al", "As", "Al", "As", "Al", "As", "Al", "As", "Al", "As", "Al", "As", "Al", "As", "Al", "As", "Al", "As", "Al", "As", "Al", "As", "Al", "As", "Al", "As", "Al", "As", "Al", "As", "Al", "As", "Al", "As", "As", "As", "As", "Al", "As", "Al", "Al", "Al", "Al", "As", "Al", "Al", "As", "Al", "Sc", "Sc", "As", "As", "Sc", "Sc", "Sc", "Sc", "Sc", "Sc", "Sc", "Sc", "Al", "As", "As", "As", "Sc", "Sc", "Sc", "Sc", "Sc", "Sc", "Sc", "Sc", "Sc", "Sc", "Sc", "Sc", "Sc", "Sc", "Sc", "Sc", "Sc", "Sc", "Sc", "Sc", "Sc", "Sc", "Sc", "Sc", "Sc", "Sc", "Sc", "Sc", "Sc", "Sc"], "cartesian_positions_angstrom": [[-3.358, 5.654, -15.636], [-8.207, 2.375, -15.654], [-14.818, 2.629, -15.488], [-12.899, 5.21, -15.559], [-16.079, 5.497, -15.447], [-11.62, 2.34, -15.42], [-1.832, 2.777, -15.401], [-9.762, 5.176, -15.371], [-4.997, 2.63, -14.926], [-6.55, 5.212, -14.926], [-13.764, 1.064, -13.555], [-8.384, 0.819, -13.431], [-3.105, 1.562, -13.287], [-11.229, 3.853, -13.263], [-0.558, 4.072, -13.251], [-3.267, 4.582, -12.854], [-13.934, 3.958, -12.77], [-5.89, 3.842, -12.423], [-8.536, 3.624, -12.617], [-0.364, 1.38, -12.409], [-10.985, 0.706, -12.392], [-6.726, 0.745, -11.208], [-13.768, 0.442, -11.004], [-4.108, 2.666, -10.637], [-14.45, 2.704, -10.461], [-11.712, 3.376, -10.474], [-0.67, 4.296, -10.526], [-9.207, 2.064, -10.406], [-3.686, 5.538, -10.17], [-1.685, 1.427, -9.984], [-9.092, 5.032, -10.166], [-11.47, 0.597, -9.492], [-6.078, 2.6, -8.318], [-4.006, 4.157, -8.08], [-9.956, 2.786, -8.044], [-14.09, 2.915, -8.013], [-1.887, 2.828, -7.954], [-7.979, 4.288, -8.025], [-12.004, 4.271, -7.967], [0.029, 4.368, -7.972], [-12.041, 0.0, -6.021], [-14.048, 1.419, -6.021], [-8.028, 0.0, -6.021], [-10.034, 1.419, -6.021], [-4.014, 0.0, -6.021], [-6.021, 1.419, -6.021], [0.0, 0.0, -6.021], [-2.007, 1.419, -6.021], [-10.034, 2.838, -4.014], [-12.041, 4.257, -4.014], [-6.021, 2.838, -4.014], [-8.028, 4.257, -4.014], [-2.007, 2.838, -4.014], [-4.014, 4.257, -4.014], [-14.048, 2.838, -4.014], [0.0, 4.257, -4.014], [-8.028, 0.0, -2.007], [-10.034, 1.419, -2.007], [-4.014, 0.0, -2.007], [-6.021, 1.419, -2.007], [0.0, 0.0, -2.007], [-2.007, 1.419, -2.007], [-12.041, 0.0, -2.007], [-14.048, 1.419, -2.007], [-6.021, 2.838, 0.0], [-8.028, 4.257, 0.0], [-2.007, 2.838, 0.0], [-4.014, 4.257, 0.0], [-14.048, 2.838, 0.0], [0.0, 4.257, 0.0], [-10.034, 2.838, 0.0], [-12.041, 4.257, 0.0], [-4.014, 0.0, 2.007], [-6.021, 1.419, 2.007], [0.0, 0.0, 2.007], [-2.007, 1.419, 2.007], [-12.041, 0.0, 2.007], [-14.048, 1.419, 2.007], [-8.028, 0.0, 2.007], [-10.034, 1.419, 2.007], [-2.007, 2.838, 4.014], [-4.014, 4.257, 4.014], [-14.048, 2.838, 4.014], [0.0, 4.257, 4.014], [-10.034, 2.838, 4.014], [-12.041, 4.257, 4.014], [-6.021, 2.838, 4.014], [-8.028, 4.257, 4.014], [0.0, 0.0, 6.021], [-2.007, 1.419, 6.021], [-12.041, 0.0, 6.021], [-14.048, 1.419, 6.021], [-8.028, 0.0, 6.021], [-10.034, 1.419, 6.021], [-4.014, 0.0, 6.021], [-6.021, 1.419, 6.021], [-12.035, 4.295, 8.015], [-3.925, 4.25, 8.044], [-8.049, 4.246, 8.18], [-6.068, 2.815, 7.865], [-16.026, 4.539, 8.144], [-14.1, 2.976, 8.011], [-10.078, 2.714, 8.096], [-1.884, 2.666, 8.185], [-0.672, 0.846, 9.994], [-6.5, 1.36, 9.817], [-10.792, 4.407, 10.227], [-8.237, 5.488, 10.596], [-10.89, 1.479, 10.182], [-3.229, 5.407, 10.262], [-13.333, 5.552, 10.305], [-5.73, 4.04, 10.277], [-14.221, 2.611, 10.439], [-3.282, 2.327, 10.693], [-0.777, 3.64, 10.692], [-8.607, 2.698, 11.086], [-12.235, 2.913, 12.301], [-5.284, 1.106, 12.187], [-10.14, 5.847, 12.642], [-1.964, 0.695, 12.637], [-15.17, 1.53, 12.653], [-3.841, 3.865, 12.824], [-6.91, 4.354, 12.881], [-12.941, 5.658, 13.052], [-1.061, 3.449, 13.34], [-9.824, 3.108, 13.525], [-14.95, 4.504, 14.736], [-7.257, 1.885, 14.632], [-11.691, 4.491, 15.26], [-3.837, 1.713, 15.22], [-13.365, 1.614, 15.275], [-5.423, 4.586, 15.326], [-2.131, 4.697, 15.486], [-8.59, 4.658, 15.412], [-0.544, 1.834, 15.497], [-10.255, 1.679, 15.738], [-8.616, 0.704, 18.053], [-7.095, 3.426, 17.823], [-11.941, 0.699, 18.153], [-10.3, 3.639, 18.081], [-15.054, 0.602, 17.881], [-13.49, 3.49, 17.835], [-2.269, 0.775, 17.969], [-0.577, 3.593, 18.064], [-5.503, 0.704, 17.816], [-3.839, 3.553, 17.875], [-8.673, 4.6, 20.556], [-6.957, 1.72, 20.496], [-11.942, 4.535, 20.664], [-10.224, 1.752, 20.525], [-15.063, 4.657, 20.697], [-13.609, 1.862, 20.754], [-2.283, 4.464, 20.516], [-0.633, 1.588, 20.46], [-5.466, 4.51, 20.418], [-3.791, 1.654, 20.505]]}}, {"contact_face": "(0001)", "contact_strains_percent": [0.5, -1.6], "area_angstrom2": 113.9, "formula": "Al67As71Sc73", "electron_barrier_eV": 0.49, "hole_barrier_eV": 1.5, "interface_energy_J_per_m2": -1.64, "rough_electron_barriers_at_the_semiconductors_upper_and_lower_faces_from_the_field_in_its_middle_eV": [0.62, 0.37], "depth_of_the_deepest_atom_whose_bonding_differs_from_the_bulks_angstrom": 4.0, "k_mesh": [4, 2, 1], "largest_force_eV_per_angstrom": 0.088, "relaxation_settled": true, "thickest_mixed_layer_angstrom": 5.8, "contact_atoms": 73, "contact_atoms_over_3.6_angstrom_from_the_semiconductors": 24, "structure_from_the_learned_potential": {"lattice_angstrom": [[-8.028, 5.676, 0.0], [-4.014, -11.353, 0.0], [-1.748, 1.255, 41.998]], "species": ["Sc", "Sc", "Sc", "Sc", "Sc", "Sc", "Sc", "Sc", "Sc", "Sc", "Sc", "Sc", "As", "As", "Al", "As", "Sc", "Al", "Sc", "Al", "Al", "Sc", "Sc", "Sc", "Al", "Al", "Sc", "Sc", "As", "Sc", "As", "Al", "As", "Sc", "Sc", "Sc", "As", "As", "Al", "As", "Sc", "As", "Al", "As", "Sc", "As", "As", "Al", "As", "As", "Al", "Al", "Al", "As", "Al", "Al", "As", "Al", "Al", "Al", "Al", "As", "As", "As", "As", "Al", "As", "Al", "As", "Al", "As", "Al", "As", "Al", "As", "Al", "As", "Al", "As", "Al", "As", "Al", "As", "Al", "As", "Al", "As", "Al", "As", "Al", "As", "Al", "As", "Al", "As", "Al", "As", "Al", "As", "Al", "As", "Al", "As", "Al", "As", "Al", "As", "Al", "As", "Al", "As", "Al", "As", "Al", "As", "Al", "As", "Al", "As", "Al", "As", "Al", "As", "Al", "As", "Al", "As", "Al", "As", "Al", "As", "Al", "As", "Al", "As", "As", "As", "As", "As", "Al", "Al", "As", "Al", "Al", "Al", "Sc", "Al", "Al", "Sc", "As", "As", "Al", "Al", "As", "As", "Sc", "Sc", "Al", "Al", "As", "Sc", "Sc", "Sc", "Sc", "Sc", "Sc", "Sc", "Sc", "Al", "Al", "As", "As", "As", "As", "As", "Sc", "Sc", "Sc", "Sc", "Sc", "Sc", "Sc", "Sc", "Sc", "Sc", "Sc", "Sc", "Sc", "Sc", "Sc", "Sc", "Sc", "Sc", "Sc", "Sc", "Sc", "Sc", "Sc", "Sc", "Sc", "Sc", "Sc", "Sc", "Sc", "Sc", "Sc", "Sc", "Sc", "Sc", "Sc", "Sc"], "cartesian_positions_angstrom": [[-1.796, -0.203, -18.855], [-10.859, -4.733, -18.727], [-4.693, -1.618, -18.607], [-2.095, -3.503, -18.603], [-5.283, -4.8, -18.524], [-4.388, 1.582, -18.148], [-7.482, 0.169, -18.214], [-8.129, -3.0, -18.263], [-5.25, -8.287, -18.213], [-8.047, -6.472, -18.112], [-7.302, 3.581, -18.052], [-2.624, -6.322, -17.66], [-10.688, -3.149, -16.668], [-2.09, -1.662, -16.59], [-6.212, -1.582, -16.254], [-5.398, 3.148, -16.167], [-0.685, 0.558, -16.177], [-5.173, -6.232, -16.021], [-3.989, -3.469, -15.99], [-6.892, -4.251, -15.968], [-8.962, 1.307, -15.945], [-9.687, -5.413, -15.527], [-8.741, -1.739, -15.131], [-7.183, -7.916, -14.923], [-7.622, 3.575, -14.803], [-2.859, -5.732, -14.532], [-6.262, 0.788, -14.522], [-3.965, -8.251, -14.402], [-1.958, 1.323, -13.937], [-2.422, -1.268, -13.833], [-8.061, -4.121, -13.783], [-11.616, -5.323, -13.42], [-3.652, -3.678, -13.324], [-6.092, -2.354, -13.33], [-5.799, -5.544, -13.183], [-8.982, 1.756, -12.785], [-8.01, -0.668, -12.527], [-4.485, -0.506, -12.313], [-6.182, 2.855, -12.28], [-7.986, -7.21, -12.242], [-9.724, -2.78, -12.254], [-4.039, -7.171, -11.95], [-6.036, -8.645, -11.865], [-8.366, 4.264, -11.866], [-3.852, -2.655, -10.835], [-5.997, -4.212, -10.269], [-10.019, -4.311, -10.094], [-8.022, -5.736, -10.17], [-1.962, -4.313, -10.043], [-6.136, 1.684, -10.021], [-7.92, 0.006, -10.105], [-4.152, 0.327, -10.048], [-4.005, -5.758, -9.967], [-1.992, 1.398, -9.861], [-8.032, 5.657, -9.902], [-6.064, -2.913, -8.092], [-4.045, -1.429, -8.198], [-10.01, -2.912, -8.061], [-1.977, -2.869, -8.021], [-6.03, -8.464, -7.953], [-6.016, 2.918, -7.952], [-8.025, -1.44, -8.102], [-8.003, -7.045, -8.069], [-3.987, -7.141, -7.979], [-8.042, 4.244, -7.95], [-4.014, 0.0, -6.021], [-6.021, -4.257, -6.021], [-8.028, -5.676, -6.021], [-6.021, 1.419, -6.021], [0.0, 0.0, -6.021], [-2.007, -4.257, -6.021], [-4.014, -5.676, -6.021], [-6.021, -9.934, -6.021], [-8.028, 0.0, -6.021], [-10.034, -4.257, -6.021], [-6.021, -8.514, -4.014], [-4.014, -1.419, -4.014], [-6.021, -2.838, -4.014], [-8.028, -7.095, -4.014], [-10.034, -2.838, -4.014], [-8.028, 4.257, -4.014], [-2.007, -2.838, -4.014], [-4.014, -7.095, -4.014], [-6.021, 2.838, -4.014], [-8.028, -1.419, -4.014], [-4.014, -5.676, -2.007], [-2.007, 1.419, -2.007], [-4.014, 0.0, -2.007], [-6.021, -4.257, -2.007], [-8.028, 0.0, -2.007], [-10.034, -4.257, -2.007], [0.0, 0.0, -2.007], [-2.007, -4.257, -2.007], [-8.028, -5.676, -2.007], [-6.021, 1.419, -2.007], [-2.007, -2.838, 0.0], [-4.014, -7.095, 0.0], [-6.021, -8.514, 0.0], [-4.014, -1.419, 0.0], [-6.021, 2.838, 0.0], [-8.028, -1.419, 0.0], [-10.034, -2.838, 0.0], [-8.028, 4.257, 0.0], [-6.021, -2.838, 0.0], [-8.028, -7.095, 0.0], [0.0, 0.0, 2.007], [-2.007, -4.257, 2.007], [-4.014, -5.676, 2.007], [-2.007, 1.419, 2.007], [-8.028, -5.676, 2.007], [-6.021, 1.419, 2.007], [-8.028, 0.0, 2.007], [-10.034, -4.257, 2.007], [-4.014, 0.0, 2.007], [-6.021, -4.257, 2.007], [-10.034, -2.838, 4.014], [-8.028, 4.257, 4.014], [-2.007, -2.838, 4.014], [-4.014, -7.095, 4.014], [-6.021, -2.838, 4.014], [-8.028, -7.095, 4.014], [-6.021, 2.838, 4.014], [-8.028, -1.419, 4.014], [-6.021, -8.514, 4.014], [-4.014, -1.419, 4.014], [-8.028, 0.0, 6.021], [-10.034, -4.257, 6.021], [0.0, 0.0, 6.021], [-2.007, -4.257, 6.021], [-4.014, 0.0, 6.021], [-6.021, -4.257, 6.021], [-8.028, -5.676, 6.021], [-6.021, 1.419, 6.021], [-4.014, -5.676, 6.021], [-2.007, 1.419, 6.021], [-3.998, -7.11, 7.919], [-7.859, -1.324, 8.018], [-8.009, -7.019, 8.091], [-4.039, -1.393, 8.039], [-6.066, -8.465, 7.988], [-2.118, -2.912, 8.018], [-8.039, 4.194, 8.108], [-9.874, -2.627, 8.091], [-5.948, 2.774, 8.134], [-6.036, -3.001, 8.12], [-3.418, -10.278, 9.18], [-6.638, -4.835, 9.865], [-4.116, -5.876, 10.012], [-1.71, -0.835, 10.26], [-5.788, -9.399, 10.249], [-2.707, -3.764, 10.293], [-4.556, -0.759, 10.379], [-8.378, -1.044, 10.417], [-9.196, -4.854, 10.759], [-5.55, 1.539, 10.647], [-8.162, -7.387, 10.762], [-8.155, 2.063, 10.838], [-10.562, -2.465, 10.924], [-7.077, 4.706, 11.226], [-6.25, -2.493, 11.178], [-2.227, -5.68, 12.286], [-3.196, 1.066, 12.325], [-5.173, -7.402, 12.272], [-3.575, -2.38, 12.588], [-6.841, -0.295, 12.609], [-7.139, -4.516, 12.776], [-10.378, -4.746, 13.214], [-6.097, 2.899, 13.226], [-0.79, -1.099, 13.269], [-8.944, -2.214, 13.444], [-7.662, -7.24, 13.503], [-8.582, 1.68, 13.584], [-4.508, -5.011, 13.637], [-4.886, -9.609, 13.828], [-4.657, -0.327, 13.998], [-3.415, -7.528, 15.305], [-5.757, -2.327, 15.471], [-2.915, -4.109, 15.587], [-2.705, -0.744, 15.694], [-8.435, -0.321, 15.603], [-6.598, -8.78, 15.686], [-6.16, -5.662, 15.66], [-9.15, -6.856, 15.81], [-8.746, -3.661, 15.799], [-8.078, 3.085, 15.84], [-5.505, 1.126, 15.985], [-11.825, -5.13, 15.925], [-4.528, -8.932, 18.322], [-7.212, -7.041, 18.358], [-3.518, 0.975, 18.348], [-3.852, -2.395, 18.229], [-4.182, -5.681, 18.271], [-9.878, -5.179, 18.437], [-6.22, 2.915, 18.447], [-6.572, -0.522, 18.294], [-6.852, -3.793, 18.299], [-0.859, -0.954, 18.409], [-9.188, 1.414, 18.352], [-9.596, -1.862, 18.265], [-3.435, -7.384, 20.863], [-6.069, -5.478, 21.061], [-6.422, -8.761, 20.804], [-2.719, -0.8, 20.883], [-3.092, -4.156, 21.015], [-8.856, -3.6, 21.007], [-9.064, -6.936, 21.168], [-5.495, 1.127, 20.874], [-5.756, -2.198, 20.867], [-11.764, -5.116, 20.964], [-8.124, 2.989, 21.162], [-8.478, -0.352, 20.961]]}, "structure_relaxed_in_r2scan": {"lattice_angstrom": [[-8.028, 5.676, 0.0], [-4.014, -11.353, 0.0], [-1.8, 1.339, 41.921]], "species": ["Sc", "Sc", "Sc", "Sc", "Sc", "Sc", "Sc", "Sc", "Sc", "Sc", "Sc", "Sc", "As", "As", "Al", "As", "Sc", "Al", "Sc", "Al", "Al", "Sc", "Sc", "Sc", "Al", "Al", "Sc", "Sc", "As", "Sc", "As", "Al", "As", "Sc", "Sc", "Sc", "As", "As", "Al", "As", "Sc", "As", "Al", "As", "Sc", "As", "As", "Al", "As", "As", "Al", "Al", "Al", "As", "Al", "Al", "As", "Al", "Al", "Al", "Al", "As", "As", "As", "As", "Al", "As", "Al", "As", "Al", "As", "Al", "As", "Al", "As", "Al", "As", "Al", "As", "Al", "As", "Al", "As", "Al", "As", "Al", "As", "Al", "As", "Al", "As", "Al", "As", "Al", "As", "Al", "As", "Al", "As", "Al", "As", "Al", "As", "Al", "As", "Al", "As", "Al", "As", "Al", "As", "Al", "As", "Al", "As", "Al", "As", "Al", "As", "Al", "As", "Al", "As", "Al", "As", "Al", "As", "Al", "As", "Al", "As", "Al", "As", "Al", "As", "As", "As", "As", "As", "Al", "Al", "As", "Al", "Al", "Al", "Sc", "Al", "Al", "Sc", "As", "As", "Al", "Al", "As", "As", "Sc", "Sc", "Al", "Al", "As", "Sc", "Sc", "Sc", "Sc", "Sc", "Sc", "Sc", "Sc", "Al", "Al", "As", "As", "As", "As", "As", "Sc", "Sc", "Sc", "Sc", "Sc", "Sc", "Sc", "Sc", "Sc", "Sc", "Sc", "Sc", "Sc", "Sc", "Sc", "Sc", "Sc", "Sc", "Sc", "Sc", "Sc", "Sc", "Sc", "Sc", "Sc", "Sc", "Sc", "Sc", "Sc", "Sc", "Sc", "Sc", "Sc", "Sc", "Sc", "Sc"], "cartesian_positions_angstrom": [[-1.775, -0.133, -18.937], [-10.748, -4.751, -18.728], [-4.804, -1.673, -18.699], [-2.031, -3.329, -18.389], [-5.239, -4.877, -18.545], [-4.24, 1.353, -17.779], [-7.457, 0.199, -18.105], [-8.019, -2.939, -18.251], [-5.161, -8.337, -18.154], [-7.957, -6.565, -17.973], [-7.111, 3.578, -18.142], [-2.615, -6.307, -17.671], [-10.648, -3.166, -16.647], [-2.908, -1.181, -16.684], [-6.126, -1.518, -16.196], [-5.423, 3.073, -16.067], [-0.734, 0.434, -16.243], [-5.19, -6.29, -16.031], [-4.016, -3.607, -15.952], [-6.89, -4.312, -15.986], [-9.012, 1.213, -15.856], [-9.671, -5.457, -15.495], [-8.706, -1.721, -15.132], [-7.176, -7.945, -14.902], [-7.825, 3.496, -15.125], [-2.823, -5.819, -14.327], [-6.234, 0.768, -14.392], [-3.97, -8.285, -14.425], [-1.926, 1.289, -13.939], [-2.472, -1.298, -13.913], [-8.063, -4.113, -13.781], [-11.664, -5.332, -13.429], [-3.657, -3.696, -13.307], [-6.102, -2.373, -13.298], [-5.814, -5.554, -13.244], [-8.98, 1.754, -12.806], [-8.009, -0.675, -12.449], [-4.477, -0.497, -12.325], [-6.196, 2.786, -12.23], [-8.036, -7.213, -12.226], [-9.745, -2.764, -12.292], [-4.051, -7.145, -11.94], [-6.036, -8.607, -11.92], [-8.349, 4.236, -11.887], [-3.856, -2.663, -10.884], [-6.009, -4.196, -10.228], [-10.014, -4.313, -10.094], [-8.022, -5.738, -10.188], [-1.97, -4.313, -10.015], [-6.126, 1.663, -9.966], [-7.934, 0.024, -10.074], [-4.134, 0.324, -10.057], [-4.021, -5.728, -9.967], [-1.974, 1.418, -9.902], [-8.025, 5.654, -9.949], [-6.052, -2.9, -8.092], [-4.038, -1.418, -8.175], [-10.001, -2.907, -8.079], [-1.986, -2.858, -8.031], [-6.022, -8.471, -7.977], [-6.014, 2.932, -7.947], [-8.018, -1.432, -8.078], [-7.996, -7.039, -8.065], [-3.98, -7.132, -7.983], [-8.049, 4.262, -7.957], [-4.014, 0.0, -6.021], [-6.021, -4.257, -6.021], [-8.028, -5.676, -6.021], [-6.021, 1.419, -6.021], [0.0, 0.0, -6.021], [-2.007, -4.257, -6.021], [-4.014, -5.676, -6.021], [-6.021, -9.934, -6.021], [-8.028, 0.0, -6.021], [-10.034, -4.257, -6.021], [-6.021, -8.514, -4.014], [-4.014, -1.419, -4.014], [-6.021, -2.838, -4.014], [-8.028, -7.095, -4.014], [-10.034, -2.838, -4.014], [-8.028, 4.257, -4.014], [-2.007, -2.838, -4.014], [-4.014, -7.095, -4.014], [-6.021, 2.838, -4.014], [-8.028, -1.419, -4.014], [-4.014, -5.676, -2.007], [-2.007, 1.419, -2.007], [-4.014, 0.0, -2.007], [-6.021, -4.257, -2.007], [-8.028, 0.0, -2.007], [-10.034, -4.257, -2.007], [0.0, 0.0, -2.007], [-2.007, -4.257, -2.007], [-8.028, -5.676, -2.007], [-6.021, 1.419, -2.007], [-2.007, -2.838, 0.0], [-4.014, -7.095, 0.0], [-6.021, -8.514, 0.0], [-4.014, -1.419, 0.0], [-6.021, 2.838, 0.0], [-8.028, -1.419, 0.0], [-10.034, -2.838, 0.0], [-8.028, 4.257, 0.0], [-6.021, -2.838, 0.0], [-8.028, -7.095, 0.0], [0.0, 0.0, 2.007], [-2.007, -4.257, 2.007], [-4.014, -5.676, 2.007], [-2.007, 1.419, 2.007], [-8.028, -5.676, 2.007], [-6.021, 1.419, 2.007], [-8.028, 0.0, 2.007], [-10.034, -4.257, 2.007], [-4.014, 0.0, 2.007], [-6.021, -4.257, 2.007], [-10.034, -2.838, 4.014], [-8.028, 4.257, 4.014], [-2.007, -2.838, 4.014], [-4.014, -7.095, 4.014], [-6.021, -2.838, 4.014], [-8.028, -7.095, 4.014], [-6.021, 2.838, 4.014], [-8.028, -1.419, 4.014], [-6.021, -8.514, 4.014], [-4.014, -1.419, 4.014], [-8.028, 0.0, 6.021], [-10.034, -4.257, 6.021], [0.0, 0.0, 6.021], [-2.007, -4.257, 6.021], [-4.014, 0.0, 6.021], [-6.021, -4.257, 6.021], [-8.028, -5.676, 6.021], [-6.021, 1.419, 6.021], [-4.014, -5.676, 6.021], [-2.007, 1.419, 6.021], [-4.031, -7.081, 7.905], [-7.904, -1.386, 7.991], [-8.024, -7.037, 8.083], [-4.064, -1.386, 8.043], [-6.057, -8.47, 8.002], [-2.134, -2.884, 7.999], [-8.061, 4.181, 8.068], [-9.955, -2.668, 8.1], [-5.946, 2.79, 8.119], [-6.032, -3.002, 8.114], [-3.263, -10.427, 9.354], [-6.561, -4.721, 9.975], [-4.085, -5.881, 10.027], [-1.645, -0.837, 10.3], [-5.715, -9.433, 10.237], [-2.664, -3.778, 10.267], [-4.49, -0.754, 10.423], [-8.338, -0.988, 10.377], [-9.047, -4.804, 10.857], [-5.539, 1.532, 10.648], [-8.204, -7.35, 10.808], [-8.139, 2.095, 10.915], [-10.477, -2.495, 10.906], [-7.051, 4.68, 11.356], [-6.153, -2.482, 11.268], [-2.179, -5.707, 12.265], [-3.166, 1.136, 12.345], [-5.117, -7.474, 12.262], [-3.497, -2.391, 12.607], [-6.838, -0.306, 12.614], [-7.122, -4.55, 12.858], [-10.384, -4.683, 13.222], [-6.061, 2.82, 13.268], [-0.766, -1.116, 13.323], [-8.902, -2.204, 13.493], [-7.6, -7.334, 13.474], [-8.634, 1.69, 13.606], [-4.443, -5.119, 13.622], [-4.892, -9.671, 13.866], [-4.634, -0.293, 13.985], [-3.359, -7.558, 15.272], [-5.766, -2.337, 15.474], [-2.886, -4.122, 15.561], [-2.646, -0.699, 15.673], [-8.393, -0.292, 15.624], [-6.558, -8.744, 15.726], [-6.092, -5.636, 15.719], [-9.073, -6.832, 15.777], [-8.718, -3.679, 15.821], [-8.06, 3.068, 15.86], [-5.458, 1.139, 16.036], [-11.759, -5.136, 15.979], [-4.478, -8.919, 18.319], [-7.2, -7.028, 18.346], [-3.444, 0.945, 18.329], [-3.85, -2.368, 18.219], [-4.159, -5.645, 18.284], [-9.835, -5.198, 18.496], [-6.183, 2.952, 18.475], [-6.569, -0.551, 18.271], [-6.853, -3.777, 18.361], [-0.834, -0.974, 18.436], [-9.163, 1.436, 18.394], [-9.607, -1.859, 18.243], [-3.46, -7.337, 20.833], [-6.091, -5.474, 21.003], [-6.385, -8.757, 20.686], [-2.702, -0.807, 20.867], [-3.083, -4.106, 21.069], [-8.894, -3.579, 21.002], [-9.04, -7.002, 21.243], [-5.486, 1.077, 20.701], [-5.705, -2.182, 20.833], [-11.76, -5.134, 20.903], [-8.04, 2.935, 21.231], [-8.504, -0.361, 20.856]]}}, {"contact_face": "(0001)", "contact_strains_percent": [0.5, -1.6], "area_angstrom2": 113.9, "formula": "Al64As69Sc85", "electron_barrier_eV": 0.52, "hole_barrier_eV": 1.47, "interface_energy_J_per_m2": -1.57, "rough_electron_barriers_at_the_semiconductors_upper_and_lower_faces_from_the_field_in_its_middle_eV": [0.44, 0.61], "depth_of_the_deepest_atom_whose_bonding_differs_from_the_bulks_angstrom": 4.1, "k_mesh": [6, 2, 1], "largest_force_eV_per_angstrom": 0.032, "relaxation_settled": true, "thickest_mixed_layer_angstrom": 4.6, "contact_atoms": 85, "contact_atoms_over_3.6_angstrom_from_the_semiconductors": 37, "structure_from_the_learned_potential": {"lattice_angstrom": [[0.0, 5.676, 0.0], [-20.069, 0.0, 0.0], [-7.61, -0.319, 43.72]], "species": ["Sc", "Sc", "Sc", "Sc", "Sc", "Sc", "Sc", "Sc", "Sc", "Sc", "Sc", "Sc", "Al", "As", "As", "As", "As", "Sc", "Al", "Sc", "Sc", "Sc", "Sc", "Sc", "Sc", "As", "Sc", "Al", "Al", "Sc", "Sc", "Sc", "Al", "Sc", "Al", "As", "As", "As", "Al", "As", "As", "As", "As", "As", "As", "Al", "As", "Al", "Al", "Al", "Al", "Al", "Al", "Al", "Al", "Al", "As", "As", "As", "As", "As", "Al", "As", "Al", "As", "Al", "As", "Al", "As", "Al", "As", "Al", "As", "Al", "As", "Al", "As", "Al", "As", "Al", "As", "Al", "As", "Al", "As", "Al", "As", "Al", "As", "Al", "As", "Al", "As", "Al", "As", "Al", "As", "Al", "As", "Al", "As", "Al", "As", "Al", "As", "Al", "As", "Al", "As", "Al", "As", "Al", "As", "Al", "As", "Al", "As", "Al", "As", "Al", "As", "Al", "As", "Al", "As", "Al", "As", "Al", "As", "Al", "As", "As", "As", "As", "As", "Al", "Al", "Al", "Al", "As", "Al", "Sc", "As", "Al", "As", "Al", "As", "As", "Al", "Sc", "Sc", "Al", "Sc", "Al", "Sc", "As", "Sc", "Sc", "Sc", "Sc", "Sc", "Sc", "Sc", "Sc", "Al", "As", "Al", "As", "As", "As", "Sc", "Sc", "Sc", "Sc", "Sc", "Sc", "Sc", "Sc", "Sc", "Sc", "Sc", "Sc", "Sc", "Sc", "Sc", "Sc", "Sc", "Sc", "Sc", "Sc", "Sc", "Sc", "Sc", "Sc", "Sc", "Sc", "Sc", "Sc", "Sc", "Sc", "Sc", "Sc", "Sc", "Sc", "Sc", "Sc", "Sc", "Sc", "Sc", "Sc", "Sc", "Sc", "Sc", "Sc", "Sc", "Sc", "Sc", "Sc"], "cartesian_positions_angstrom": [[-14.574, 1.589, -16.967], [-21.076, 1.724, -17.993], [-7.92, 1.595, -17.522], [-4.416, 1.635, -17.688], [-11.159, 1.62, -17.482], [-16.319, 4.671, -17.684], [-19.507, 4.69, -17.999], [-9.298, 4.453, -17.511], [-6.056, 4.448, -17.534], [-17.914, 1.886, -17.564], [-12.827, 4.449, -17.645], [-2.619, 4.41, -17.24], [-14.705, 4.252, -15.477], [-4.44, 5.664, -15.589], [-9.789, 6.025, -15.34], [-7.282, 3.079, -15.334], [-12.586, 2.824, -15.375], [-19.485, 0.401, -15.054], [-20.103, 3.242, -15.743], [-2.26, 1.59, -15.248], [-7.157, 0.152, -14.691], [-9.921, 3.075, -14.653], [-12.382, 5.805, -14.68], [-4.719, 3.08, -14.638], [-17.406, 3.523, -14.423], [-16.834, 0.63, -15.302], [-2.042, 4.581, -13.759], [-4.588, 0.547, -13.159], [-20.005, 2.521, -13.2], [-9.946, 0.556, -12.556], [-13.986, 2.857, -12.809], [-6.782, 2.465, -12.377], [-14.905, 5.826, -13.415], [-17.562, 6.552, -12.456], [-2.476, 2.06, -12.423], [-7.828, 4.85, -12.094], [-11.945, 4.552, -12.194], [-4.264, 4.014, -12.043], [-9.81, 3.241, -11.843], [-16.176, 4.219, -11.995], [0.317, 4.944, -12.553], [-14.084, 1.551, -10.235], [-5.948, 1.493, -10.023], [-18.024, 1.487, -9.987], [-10.051, 1.553, -9.964], [-12.139, 5.79, -10.027], [-2.047, 1.277, -10.103], [-7.957, 5.842, -9.837], [-4.085, 5.544, -10.016], [-16.004, 5.675, -9.93], [-19.984, 5.69, -10.125], [-14.04, 2.783, -8.086], [-5.994, 2.829, -7.996], [-18.056, 2.863, -7.997], [-10.072, 2.925, -7.94], [-1.998, 2.777, -8.085], [-12.074, 4.3, -8.064], [-8.019, 4.242, -8.008], [-3.994, 4.206, -7.996], [-16.021, 4.224, -7.988], [-20.08, 4.238, -8.111], [-12.041, 0.0, -6.021], [-14.048, 1.419, -6.021], [-8.028, 0.0, -6.021], [-10.034, 1.419, -6.021], [-4.014, 0.0, -6.021], [-6.021, 1.419, -6.021], [0.0, 0.0, -6.021], [-2.007, 1.419, -6.021], [-16.055, 0.0, -6.021], [-18.062, 1.419, -6.021], [-10.034, 2.838, -4.014], [-12.041, 4.257, -4.014], [-6.021, 2.838, -4.014], [-8.028, 4.257, -4.014], [-2.007, 2.838, -4.014], [-4.014, 4.257, -4.014], [-18.062, 2.838, -4.014], [0.0, 4.257, -4.014], [-14.048, 2.838, -4.014], [-16.055, 4.257, -4.014], [-8.028, 0.0, -2.007], [-10.034, 1.419, -2.007], [-4.014, 0.0, -2.007], [-6.021, 1.419, -2.007], [0.0, 0.0, -2.007], [-2.007, 1.419, -2.007], [-16.055, 0.0, -2.007], [-18.062, 1.419, -2.007], [-12.041, 0.0, -2.007], [-14.048, 1.419, -2.007], [-6.021, 2.838, 0.0], [-8.028, 4.257, 0.0], [-2.007, 2.838, 0.0], [-4.014, 4.257, 0.0], [-18.062, 2.838, 0.0], [0.0, 4.257, 0.0], [-14.048, 2.838, 0.0], [-16.055, 4.257, 0.0], [-10.034, 2.838, 0.0], [-12.041, 4.257, 0.0], [-4.014, 0.0, 2.007], [-6.021, 1.419, 2.007], [0.0, 0.0, 2.007], [-2.007, 1.419, 2.007], [-16.055, 0.0, 2.007], [-18.062, 1.419, 2.007], [-12.041, 0.0, 2.007], [-14.048, 1.419, 2.007], [-8.028, 0.0, 2.007], [-10.034, 1.419, 2.007], [-2.007, 2.838, 4.014], [-4.014, 4.257, 4.014], [-18.062, 2.838, 4.014], [0.0, 4.257, 4.014], [-14.048, 2.838, 4.014], [-16.055, 4.257, 4.014], [-10.034, 2.838, 4.014], [-12.041, 4.257, 4.014], [-6.021, 2.838, 4.014], [-8.028, 4.257, 4.014], [0.0, 0.0, 6.021], [-2.007, 1.419, 6.021], [-16.055, 0.0, 6.021], [-18.062, 1.419, 6.021], [-12.041, 0.0, 6.021], [-14.048, 1.419, 6.021], [-8.028, 0.0, 6.021], [-10.034, 1.419, 6.021], [-4.014, 0.0, 6.021], [-6.021, 1.419, 6.021], [-16.042, 4.28, 7.947], [-3.997, 4.296, 8.014], [-0.007, 4.411, 8.092], [-12.086, 4.179, 8.104], [-10.004, 2.845, 8.008], [-2.0, 2.894, 7.934], [-5.98, 2.849, 8.006], [-14.149, 2.765, 8.032], [-7.999, 4.28, 8.188], [-18.147, 2.868, 8.073], [-17.72, 5.861, 9.179], [-10.06, 1.373, 9.955], [-3.908, 5.498, 10.198], [-5.836, 1.513, 10.075], [-11.994, 5.405, 10.292], [-15.181, 1.805, 10.106], [-2.182, 1.696, 10.08], [-8.026, 5.703, 10.359], [-15.094, 4.792, 10.576], [-0.655, 3.952, 10.725], [-19.803, 1.18, 10.746], [-7.932, 2.969, 11.05], [-17.814, 2.947, 10.761], [-12.586, 2.524, 10.823], [-10.492, 4.131, 12.07], [-4.018, 3.008, 11.839], [-18.125, 5.343, 12.456], [-6.025, 5.852, 12.461], [-1.706, 0.522, 12.587], [-10.395, 1.323, 12.767], [-15.681, 2.365, 12.755], [-12.969, 5.229, 12.918], [-19.225, 2.531, 13.248], [-8.438, 4.847, 13.371], [-15.581, 5.126, 13.361], [-6.388, 3.109, 13.542], [-1.721, 3.533, 13.34], [-12.989, 2.346, 13.565], [-3.948, 1.066, 13.811], [-10.696, 4.006, 15.054], [-3.808, 4.369, 15.159], [-17.114, 4.014, 15.428], [-8.548, 1.569, 15.253], [-0.33, 4.434, 15.474], [-1.92, 1.65, 15.552], [-13.88, 3.946, 15.599], [-15.334, 1.123, 15.592], [-5.498, 1.579, 15.833], [-7.209, 4.427, 15.887], [-11.99, 1.113, 15.698], [-18.647, 1.24, 15.809], [-0.362, 0.501, 18.255], [-18.78, 3.302, 18.194], [-3.651, 0.544, 18.204], [-2.041, 3.401, 18.162], [-7.029, 0.586, 18.322], [-5.307, 3.458, 18.246], [-10.274, 0.35, 18.136], [-8.758, 3.225, 18.201], [-13.729, 0.335, 18.22], [-12.05, 3.215, 18.136], [-17.056, 0.349, 18.242], [-15.436, 3.161, 18.198], [-0.347, 4.248, 20.906], [-18.752, 1.376, 20.889], [-3.648, 4.304, 20.851], [-2.004, 1.444, 20.889], [-7.04, 4.241, 20.779], [-5.306, 1.445, 20.798], [-10.417, 4.197, 20.794], [-8.745, 1.386, 20.829], [-13.74, 4.147, 20.85], [-12.06, 1.327, 20.807], [-17.08, 4.173, 20.889], [-15.405, 1.312, 20.878], [-0.396, 0.482, 23.62], [-18.727, 3.269, 23.563], [-3.672, 0.527, 23.562], [-2.034, 3.295, 23.555], [-6.958, 0.539, 23.301], [-5.349, 3.346, 23.373], [-10.39, 0.382, 23.451], [-8.731, 3.35, 23.343], [-13.739, 0.398, 23.516], [-12.017, 3.252, 23.51], [-17.099, 0.396, 23.55], [-15.373, 3.224, 23.537]]}, "structure_relaxed_in_r2scan": {"lattice_angstrom": [[0.0, 5.676, 0.0], [-20.069, 0.0, 0.0], [-7.566, -0.277, 43.59]], "species": ["Sc", "Sc", "Sc", "Sc", "Sc", "Sc", "Sc", "Sc", "Sc", "Sc", "Sc", "Sc", "Al", "As", "As", "As", "As", "Sc", "Al", "Sc", "Sc", "Sc", "Sc", "Sc", "Sc", "As", "Sc", "Al", "Al", "Sc", "Sc", "Sc", "Al", "Sc", "Al", "As", "As", "As", "Al", "As", "As", "As", "As", "As", "As", "Al", "As", "Al", "Al", "Al", "Al", "Al", "Al", "Al", "Al", "Al", "As", "As", "As", "As", "As", "Al", "As", "Al", "As", "Al", "As", "Al", "As", "Al", "As", "Al", "As", "Al", "As", "Al", "As", "Al", "As", "Al", "As", "Al", "As", "Al", "As", "Al", "As", "Al", "As", "Al", "As", "Al", "As", "Al", "As", "Al", "As", "Al", "As", "Al", "As", "Al", "As", "Al", "As", "Al", "As", "Al", "As", "Al", "As", "Al", "As", "Al", "As", "Al", "As", "Al", "As", "Al", "As", "Al", "As", "Al", "As", "Al", "As", "Al", "As", "Al", "As", "As", "As", "As", "As", "Al", "Al", "Al", "Al", "As", "Al", "Sc", "As", "Al", "As", "Al", "As", "As", "Al", "Sc", "Sc", "Al", "Sc", "Al", "Sc", "As", "Sc", "Sc", "Sc", "Sc", "Sc", "Sc", "Sc", "Sc", "Al", "As", "Al", "As", "As", "As", "Sc", "Sc", "Sc", "Sc", "Sc", "Sc", "Sc", "Sc", "Sc", "Sc", "Sc", "Sc", "Sc", "Sc", "Sc", "Sc", "Sc", "Sc", "Sc", "Sc", "Sc", "Sc", "Sc", "Sc", "Sc", "Sc", "Sc", "Sc", "Sc", "Sc", "Sc", "Sc", "Sc", "Sc", "Sc", "Sc", "Sc", "Sc", "Sc", "Sc", "Sc", "Sc", "Sc", "Sc", "Sc", "Sc", "Sc", "Sc"], "cartesian_positions_angstrom": [[-14.578, 1.5, -16.897], [-21.11, 1.718, -18.001], [-7.962, 1.582, -17.488], [-4.466, 1.622, -17.664], [-11.175, 1.583, -17.466], [-16.427, 4.655, -17.613], [-19.562, 4.684, -18.034], [-9.302, 4.421, -17.444], [-6.082, 4.423, -17.51], [-17.94, 1.882, -17.582], [-12.821, 4.432, -17.653], [-2.635, 4.367, -17.174], [-14.699, 4.218, -15.492], [-4.439, 5.657, -15.541], [-9.769, 6.073, -15.332], [-7.31, 3.108, -15.324], [-12.606, 2.8, -15.369], [-19.505, 0.348, -15.059], [-20.048, 3.206, -15.756], [-2.247, 1.636, -15.286], [-7.155, 0.16, -14.658], [-9.979, 3.054, -14.593], [-12.368, 5.773, -14.674], [-4.732, 3.09, -14.578], [-17.384, 3.55, -14.359], [-16.88, 0.615, -15.29], [-2.022, 4.596, -13.741], [-4.615, 0.545, -13.112], [-20.031, 2.454, -13.218], [-9.976, 0.564, -12.52], [-13.99, 2.85, -12.841], [-6.792, 2.488, -12.356], [-14.903, 5.826, -13.435], [-17.557, 6.526, -12.455], [-2.52, 2.105, -12.457], [-7.837, 4.878, -12.116], [-11.943, 4.545, -12.194], [-4.244, 4.033, -11.988], [-9.788, 3.224, -11.809], [-16.139, 4.234, -11.976], [0.377, 4.862, -12.559], [-14.091, 1.553, -10.219], [-5.949, 1.476, -9.991], [-18.033, 1.496, -9.984], [-10.05, 1.539, -9.942], [-12.144, 5.794, -10.041], [-2.035, 1.3, -10.13], [-7.964, 5.837, -9.862], [-4.055, 5.568, -10.0], [-16.007, 5.692, -9.935], [-19.971, 5.686, -10.149], [-14.044, 2.791, -8.093], [-5.996, 2.845, -7.999], [-18.063, 2.87, -8.006], [-10.073, 2.934, -7.942], [-1.993, 2.774, -8.105], [-12.077, 4.305, -8.062], [-8.024, 4.253, -8.008], [-3.988, 4.212, -7.985], [-16.029, 4.235, -7.984], [-20.084, 4.254, -8.105], [-12.041, 0.0, -6.021], [-14.048, 1.419, -6.021], [-8.028, 0.0, -6.021], [-10.034, 1.419, -6.021], [-4.014, 0.0, -6.021], [-6.021, 1.419, -6.021], [0.0, 0.0, -6.021], [-2.007, 1.419, -6.021], [-16.055, 0.0, -6.021], [-18.062, 1.419, -6.021], [-10.034, 2.838, -4.014], [-12.041, 4.257, -4.014], [-6.021, 2.838, -4.014], [-8.028, 4.257, -4.014], [-2.007, 2.838, -4.014], [-4.014, 4.257, -4.014], [-18.062, 2.838, -4.014], [0.0, 4.257, -4.014], [-14.048, 2.838, -4.014], [-16.055, 4.257, -4.014], [-8.028, 0.0, -2.007], [-10.034, 1.419, -2.007], [-4.014, 0.0, -2.007], [-6.021, 1.419, -2.007], [0.0, 0.0, -2.007], [-2.007, 1.419, -2.007], [-16.055, 0.0, -2.007], [-18.062, 1.419, -2.007], [-12.041, 0.0, -2.007], [-14.048, 1.419, -2.007], [-6.021, 2.838, 0.0], [-8.028, 4.257, 0.0], [-2.007, 2.838, 0.0], [-4.014, 4.257, 0.0], [-18.062, 2.838, 0.0], [0.0, 4.257, 0.0], [-14.048, 2.838, 0.0], [-16.055, 4.257, 0.0], [-10.034, 2.838, 0.0], [-12.041, 4.257, 0.0], [-4.014, 0.0, 2.007], [-6.021, 1.419, 2.007], [0.0, 0.0, 2.007], [-2.007, 1.419, 2.007], [-16.055, 0.0, 2.007], [-18.062, 1.419, 2.007], [-12.041, 0.0, 2.007], [-14.048, 1.419, 2.007], [-8.028, 0.0, 2.007], [-10.034, 1.419, 2.007], [-2.007, 2.838, 4.014], [-4.014, 4.257, 4.014], [-18.062, 2.838, 4.014], [0.0, 4.257, 4.014], [-14.048, 2.838, 4.014], [-16.055, 4.257, 4.014], [-10.034, 2.838, 4.014], [-12.041, 4.257, 4.014], [-6.021, 2.838, 4.014], [-8.028, 4.257, 4.014], [0.0, 0.0, 6.021], [-2.007, 1.419, 6.021], [-16.055, 0.0, 6.021], [-18.062, 1.419, 6.021], [-12.041, 0.0, 6.021], [-14.048, 1.419, 6.021], [-8.028, 0.0, 6.021], [-10.034, 1.419, 6.021], [-4.014, 0.0, 6.021], [-6.021, 1.419, 6.021], [-16.056, 4.291, 7.957], [-4.001, 4.309, 8.017], [-0.006, 4.382, 8.045], [-12.079, 4.2, 8.135], [-10.005, 2.838, 8.029], [-2.012, 2.897, 7.941], [-5.98, 2.858, 8.007], [-14.15, 2.782, 8.03], [-7.999, 4.281, 8.104], [-18.122, 2.901, 8.09], [-17.652, 5.942, 9.342], [-9.975, 1.333, 9.944], [-3.89, 5.518, 10.21], [-5.858, 1.539, 10.07], [-11.914, 5.369, 10.384], [-15.068, 1.743, 10.084], [-2.171, 1.688, 10.076], [-7.9, 5.67, 10.246], [-15.069, 4.743, 10.592], [-0.601, 3.919, 10.687], [-19.87, 1.099, 10.836], [-7.932, 2.974, 11.204], [-17.874, 2.905, 10.811], [-12.516, 2.485, 10.863], [-10.469, 4.056, 12.11], [-4.023, 3.008, 11.802], [-18.099, 5.291, 12.466], [-6.006, 5.829, 12.486], [-1.834, 0.482, 12.624], [-10.421, 1.194, 12.772], [-15.72, 2.245, 12.686], [-12.95, 5.2, 12.934], [-19.276, 2.466, 13.288], [-8.423, 4.82, 13.439], [-15.55, 5.004, 13.369], [-6.341, 3.076, 13.615], [-1.726, 3.515, 13.331], [-13.081, 2.265, 13.619], [-4.008, 1.189, 13.902], [-10.679, 3.914, 15.026], [-3.824, 4.377, 15.166], [-17.121, 3.955, 15.441], [-8.521, 1.576, 15.206], [-0.361, 4.455, 15.483], [-1.928, 1.668, 15.627], [-13.847, 3.951, 15.64], [-15.302, 1.106, 15.557], [-5.524, 1.593, 15.97], [-7.219, 4.444, 15.944], [-11.935, 1.044, 15.72], [-18.653, 1.205, 15.862], [-0.391, 0.494, 18.323], [-18.831, 3.301, 18.203], [-3.682, 0.524, 18.218], [-2.077, 3.392, 18.215], [-7.076, 0.612, 18.391], [-5.32, 3.499, 18.283], [-10.264, 0.287, 18.184], [-8.791, 3.174, 18.181], [-13.722, 0.329, 18.26], [-12.049, 3.187, 18.148], [-17.052, 0.335, 18.263], [-15.473, 3.134, 18.212], [-0.35, 4.254, 20.923], [-18.73, 1.393, 20.838], [-3.651, 4.329, 20.882], [-2.014, 1.468, 20.843], [-7.077, 4.212, 20.72], [-5.291, 1.452, 20.737], [-10.428, 4.193, 20.758], [-8.781, 1.382, 20.858], [-13.731, 4.139, 20.806], [-12.048, 1.335, 20.781], [-17.068, 4.184, 20.859], [-15.396, 1.318, 20.86], [-0.4, 0.488, 23.516], [-18.702, 3.248, 23.457], [-3.652, 0.521, 23.501], [-2.053, 3.275, 23.516], [-6.93, 0.544, 23.16], [-5.362, 3.339, 23.275], [-10.394, 0.342, 23.393], [-8.725, 3.362, 23.249], [-13.733, 0.364, 23.398], [-11.996, 3.234, 23.421], [-17.105, 0.356, 23.474], [-15.343, 3.187, 23.461]]}}], "notes_on_the_results": {"notes": ["in cells 1, 2 and 4 the two interfaces together are rich in the semiconductor's anions, as the search could choose among a face's endings and add atoms; a real contact with fewer to draw on could have another barrier", "in all of its cells the two crystals have mixed, so the interface isn't abrupt: the barrier there is that of the mixed layer found, and not of the contact's own crystal and face, and the interface energy includes the heat of that reaction, as far as this thin cell and short search let it go", "the search could add or remove atoms at the chemical potentials given, as if from a reservoir, and the interface energy includes what that gained; had the two crystals been their only source, with pure elements left over, the same cells would give −1.45 J/m², or less if those elements reacted in turn"]}, "run_times": ["structure search with the learned potential PET-MAD, 6 runs (129 to 218 atoms): 329 to 833 s each on 16 vCPUs (AMD EPYC, Intel Xeon).", "r²SCAN relaxation in our DFT code, 2 runs (129 to 156 atoms): 283 to 705 s each on 16 vCPUs (AMD EPYC).", "r²SCAN single point in our DFT code (129 atoms): 960 s on 16 vCPUs (AMD EPYC).", "r²SCAN single point in our DFT code, 3 runs (156 to 218 atoms): 148 to 188 s each on 60 vCPUs (AMD EPYC).", "r²SCAN relaxation in our DFT code, 2 runs (211 to 218 atoms): 346 to 1,011 s each on 60 vCPUs (AMD EPYC)."]}